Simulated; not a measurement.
{"formula": "Sr2Pt4SbAs3", "space_group": "P-4m2", "property": "optical response and colour of a metal", "method": {"name": "r²SCAN", "program": "dft", "known_error": "In our tests on 21 metals, its reflectance near 633 nm missed the measured one by 4 percentage points in the median, but by 19 to 28 in copper, TiN and AuAl₂, and in an earlier test by 38 in VN."}, "notes": ["The spectrum is that of independent particles, without local fields or spin–orbit coupling. The free electrons' damping isn't calculated, but taken as 0.1 eV. The transitions between bands are smeared by 0.1 eV, and their lifetimes, which would smooth peaks and dips, are left out.", "A reflectance is a flat surface's at normal incidence, and the colour is that of its mirror reflection in daylight. They and ε are means over polarisations. The film is free-standing and has that mean ε, and the sunlight is AM1.5G. The sphere is far smaller than the wavelength, and a value for a range is a mean over photon energy.", "The lowest plasmon is taken as the first energy at which ε₁ rises through zero with an ε₂ under 2, or under 5 if that zero is sharp. The strongest peak of energy loss can lie far higher. Over 8 eV ε₁ often grazes zero, so the plasmon can be many eV wide, and another zero could have counted. Its energy hasn't been tested against measurement."], "values": {"unscreened_plasma_energy_of_free_electrons_eV": 3.94, "least_unscreened_plasma_energy_over_polarisations_eV": 2.67, "polarisation_of_plasmon_and_onset": "across c", "lowest_plasmon_eV": 14.48, "interband_onset_eV": null, "reflectance_percent": {"450 nm": 35, "550 nm": 46, "633 nm": 49, "650 nm": 51}, "permittivity_at_633_nm": {"ε1": -3.0, "ε2": 11}, "interband_ε2": {"0.5 eV": 75, "0.75 eV": 32, "1 eV": 24, "1.25 eV": 24, "1.5 eV": 20, "2 eV": 11, "3 eV": 8.9, "5 eV": 7.8}, "plasmonic_quality_−ε1/ε2_at_633_nm": 0.27, "colour_CIELAB": {"L*": 73, "a*": -2, "b*": 11, "C*": 11}, "sunlight_absorbed_by_an_opaque_piece_percent": 44, "daylight_through_a_10_nm_film_percent": 40, "width_of_hyperbolic_range_eV": 0.0, "absorption_of_a_small_sphere_in_water_um2_per_um3": {"400 to 700 nm": 24, "700 to 1350 nm": 6.8}, "mean_interband_ε2_from_800_to_2500_nm": 30}, "structure": {"cell": {"a": 4.539, "c": 10.139}, "sites": [["Sr", "2g", 0, 0.5, 0.2408], ["Pt", "1a", 0, 0, 0], ["Pt", "1b", 0.5, 0.5, 0], ["Pt", "2g", 0, 0.5, 0.6323], ["Sb", "1c", 0.5, 0.5, 0.5], ["As", "1d", 0, 0, 0.5], ["As", "2g", 0, 0.5, 0.8769]], "relaxed_in": "r²SCAN", "starting_structure": "a calculated one from the Alexandria database"}, "ground_state": {"method": "r²SCAN", "program": "dft", "energy_above_hull_meV_per_atom": 103, "magnetic_order": "none"}, "notes_on_the_results": {"notes": ["The free electrons' plasma energy is 3.94 eV (4.4 across c and 2.7 along c). The plasmon is given for light polarised across c, where the crystal conducts best. That polarisation's ε₁ first rises through zero at 2.07 eV, but with an ε₂ of 9.6 that is too damped to count as a plasmon. The lowest zero that is sharp, or has little loss, is the plasmon at 14.48 eV.", "Up to 8 eV, the mean ε₂ of the transitions between bands has a local peak of 8.3 at 6.1 eV. For light polarised across c, the ε₂ of the transitions between bands is already over 1 at 0.3 eV, the lowest energy that is looked at, so no onset is given. A clear window, in which it stays under 1 just above the plasmon, is looked for only where the plasmon lies under 5 eV.", "At 633 nm, by axis, ε is −1.7 + 9.4i across c and −5.4 + 14i along c. Depending on the polarisation, it reflects 45% across c and 57% along c, a contrast of 12 points.", "Between 0.5 and 5 eV, a small sphere of it in water absorbs with its most prominent peak at 2.60 eV, where its cross-section for each volume is 30 μm² per μm³ and ε is −0.15 + 5.5i. By 5 eV that cross-section has risen further, to 42. The sphere's plasmon needs ε₁ near −3.5 and a small ε₂.", "From 6.78 eV to 7.97 eV, ε₁ is negative for one polarisation and positive for another, and that is the widest of several such stretches. But to count as hyperbolic it has to be larger in size than ε₂ in both, and no such range is 0.05 eV wide. Within that stretch it comes nearest at 7.69 eV, where ε is −1.4 + 6.9i across c and 1.4 + 6.6i along c."]}, "run_times": {"this_property": ["r²SCAN single point with independent-particle optics (10 atoms, 294 k-points, 147-point k-mesh for the optics, 168 bands, k·p interpolation between the k-points): 2.5 min on 4 vCPUs (Intel Xeon)."]}}